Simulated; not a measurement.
{"formula": "NH4Y(C2O4)(SO4)·H2O", "space_group": "P2_1/c", "property": "a calculation that gave no result", "of": {"calculation": "the study of a defect", "settings": {"put": "vacancy", "on": "Y", "light": true}}, "method": {"name": "the study of a defect, for the crystal as relaxed in r²SCAN+rVV10", "program": "VASP 6.6.1"}, "notes": ["The remaining notes are on the crystal's structure and ground state.", "The gap in r²SCAN+rVV10 is typically 20 to 30% too narrow, by our tests."], "structure": {"cell": {"a": 6.527, "b": 8.508, "c": 14.567, "beta": 113.03}, "sites": [["N", "4e", 0.0379, 0.156, 0.3061], ["H", "4e", 0.0403, 0.0309, 0.9253], ["H", "4e", 0.0349, 0.5932, 0.258], ["H", "4e", 0.0838, 0.6884, 0.1685], ["H", "4e", 0.1139, 0.2489, 0.7896], ["H", "4e", 0.1524, 0.086, 0.3586], ["H", "4e", 0.2771, 0.0277, 0.9242], ["Y", "4e", 0.3309, 0.244, 0.5875], ["C", "4e", 0.365, 0.531, 0.7334], ["C", "4e", 0.4138, 0.036, 0.7793], ["S", "4e", 0.2671, 0.6669, 0.0268], ["O", "4e", 0.0522, 0.7384, 0.963], ["O", "4e", 0.1844, 0.0832, 0.9528], ["O", "4e", 0.2155, 0.0523, 0.1711], ["O", "4e", 0.2558, 0.0051, 0.5062], ["O", "4e", 0.266, 0.1262, 0.7236], ["O", "4e", 0.3134, 0.6939, 0.1329], ["O", "4e", 0.3499, 0.6076, 0.8038], ["O", "4e", 0.3968, 0.5528, 0.3452], ["O", "4e", 0.4461, 0.7392, 1.0032]], "relaxed_in": "r²SCAN+rVV10", "starting_structure": "a calculated one from the Materials Project"}, "ground_state": {"method": "r²SCAN+rVV10", "program": "our DFT code", "energy_above_hull_meV_per_atom": 12, "magnetic_order": "none"}, "notes_on_the_results": {"notes": ["It was stopped before it finished."]}, "run_times": {"this_calculation": ["Our DFT code, r²SCAN single point, 2 runs (80 atoms): 9 s (18 k-points) and 20 s (48 k-points) on 16 vCPUs (AMD EPYC).", "Our DFT code, r²SCAN single point with band energies, 3 runs (80 atoms): from 13 s (18 k-points, bands at 5 k-points) to 25 s (18 k-points, bands at 42 k-points) on 16 vCPUs (AMD EPYC), summing to 55 s.", "Our DFT code, r²SCAN DFPT Γ-point phonons, permittivity and Born charges with their ground state (80 atoms, 18 k-points, further k-points of its own for the field's response): 5.8 min on 16 vCPUs (AMD EPYC).", "Our DFT code, HSE06 single point with band energies (80 atoms, 8 k-points, bands at 2 k-points): 2.9 min on 32 vCPUs (AMD EPYC).", "pydefect, finite-size charge corrections, 97 runs: 2 to 4 s each on 4 vCPUs, summing to 4.6 min."]}}